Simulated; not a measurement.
{"formula": "Gd2Si2O7", "space_group": "P2_1/c", "property": "band gap and magnetic moments under pressure", "method": {"name": "r²SCAN, from cells of slightly less and more volume with the shape and atoms relaxed, at 0 K", "program": "dft", "known_error": "In our tests of r²SCAN on nine mostly stiff crystals without moments, the gap's dE/d ln V was on average 1.0 eV from the measured one and its dE/dP 7 meV per GPa, though a soft crystal's error per GPa can be many times that, and those tests say nothing of a magnet's slopes."}, "notes": ["The remaining notes are on the crystal's structure and ground state.", "The measured crystal that matches it was made under high pressure, and may be only metastable at normal pressure.", "A real form can lie above another if it is made at high pressure or temperature. DFT can also misrank two forms, as r²SCAN puts rutile above anatase, and hcp Co above bcc.", "The gap in r²SCAN is typically 20 to 30% too narrow, by our tests.", "r²SCAN can choose the wrong magnetic order, or give one to a crystal that really has none."], "caution": "The crystal's structure or ground state is in some doubt; see the notes after the results.", "structure": {"cell": {"a": 6.561, "b": 6.658, "c": 12.551, "beta": 107.79}, "sites": [["Gd", "4e", 0.0284, 0.1084, 0.3624], ["Gd", "4e", 0.3483, 0.1783, 0.1545], ["Si", "4e", 0.2098, 0.5766, 0.3894], ["Si", "4e", 0.3967, 0.674, 0.085], ["O", "4e", 0.0033, 0.7217, 0.3328], ["O", "4e", 0.1619, 0.108, 0.9601], ["O", "4e", 0.2241, 0.0113, 0.5487], ["O", "4e", 0.2901, 0.6685, 0.6505], ["O", "4e", 0.2972, 0.5092, 0.2873], ["O", "4e", 0.3742, 0.0901, 0.341], ["O", "4e", 0.4074, 0.7167, 0.4683]], "relaxed_in": "r²SCAN", "starting_structure": "a measured one from the Crystallography Open Database"}, "values": {"gap_slope_with_pressure_meV_per_GPa": 29.2, "gap_slope_with_log_volume_eV": -3.2, "least_direct_gap_slope_with_log_volume_eV": -3.2, "log_moment_slope_with_log_volume": 0.01, "hydrostatic_bulk_modulus_GPa": 109}, "ground_state": {"method": "r²SCAN", "program": "dft", "energy_above_hull_meV_per_atom": 12, "band_gap_eV": 4.52, "magnetic_order": "ferrimagnetic", "kind_of_order_is_decided_in_this_method": false}, "notes_on_the_results": {"notes": ["With 2% less and more volume (steps of 0.02 in ln V), and the shape and atoms relaxed, in the same magnetic order, the pressure changes by +2.34 and −2.04 GPa, which is a bulk modulus of 109 GPa. Each 1% of volume changes a by 0.27%, b by 0.40% and c by 0.44%, and the angles too.", "The r²SCAN gap changes by +69 meV when squeezed and by −58 meV when stretched, so dE/d ln V is −3.20 eV and dE/dP is 29.2 meV per GPa.", "The gap stays direct, so the least direct gap has nearly the same slope.", "The integral of the spin density's size, which is 1.28 μB per atom, changes by −0.01% when squeezed and by +0.01% when stretched, so d ln m/d ln V is 0.01.", "The remaining notes are on the crystal's structure and ground state.", "The crystal lies 12 meV per atom above another structure of this formula, a measured one (COD 8103805) in space group P-1.", "The magnetic order is undecided, since the lowest states are too close to rank with confidence. Its opposed Gd moments are equal, as in an antiferromagnet, and it counts as ferrimagnetic only because no symmetry relates their sites."]}, "run_times": {"this_property": ["r²SCAN relaxation in a fixed cell, 7 runs (44 atoms, 72 k-points, spin-polarised): from 93 s (4 steps) to 3.4 min (6 steps) on 16 vCPUs (AMD EPYC), summing to 16 min.", "r²SCAN single point with band energies, 3 runs (44 atoms, 72 k-points, spin-polarised): from 66 s (bands at 37 k-points) to 79 s (bands at 38 k-points) on 16 vCPUs (AMD EPYC), summing to 3.6 min.", "Together these used 5.2 vCPU-hours."]}}